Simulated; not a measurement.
{"formula": "Hf4NbC5", "space_group": "R-3m", "property": "relaxed structure and formation energy", "method": {"name": "r²SCAN", "program": "dft", "known_error": "On alloys and other crystals with few anions or none in our tests, it missed measured formation enthalpies by 0.05 eV per atom and volumes by 1.5% on average. Its competing phases and elements may have used any of our builds. Put on one zero, their energies agreed within 0.13 meV per atom in nine of ten, but about one magnetic run in fifty ended in another state."}, "notes": ["A learned potential took the relaxation's first steps, and DFT finished it. No distortion of lower symmetry was looked for, except any that an order of spins or orbitals brings, so the crystal may be unstable against one.", "The values with spin–orbit coupling rest on a further run, with no atom moved. All the others leave it out.", "The hull is built from a list of measured and predicted phases of these elements, in the same method. Most of those were relaxed by a learned potential and then loosely by DFT, which in a few left the potential's cell as it was.", "In our tests the cohesive energies of 22 transition metals missed by 0.4 eV per atom on average, and a compound carries its elements' errors in proportion.", "The states at the Fermi level are averaged over about 0.1 eV.", "A label such as Hf1 counts that element's sites, in the structure's order.", "The formation energy is relative to hcp Hf, bcc Nb and graphite."], "structure": {"cell": {"a": 3.256, "c": 39.907}, "sites": [["Hf", "6c", 0, 0, 0.2003], ["Hf", "6c", 0, 0, 0.3992], ["Nb", "3a", 0, 0, 0], ["C", "3b", 0, 0, 0.5], ["C", "6c", 0, 0, 0.0992], ["C", "6c", 0, 0, 0.3015]], "relaxed_in": "r²SCAN", "before_relaxation": {"source": "a calculated one, made by putting other elements into a structure from the Materials Project or the Crystallography Open Database and relaxing it with the learned potential PET-OMat", "space_group": "R-3m", "cell": {"a": 3.262, "c": 39.971}, "sites": [["Hf", "6c", 0, 0, 0.2003], ["Hf", "6c", 0, 0, 0.3993], ["Nb", "3a", 0, 0, 0], ["C", "3b", 0, 0, 0.5], ["C", "6c", 0, 0, 0.0993], ["C", "6c", 0, 0, 0.3013]]}}, "values": {"formation_energy_eV_per_atom": -1.005, "energy_above_hull_meV_per_atom": 7, "cohesive_energy_eV_per_atom": 8.0, "band_gap_eV": 0.0, "states_at_fermi_level_per_eV_per_atom": 0.21, "unenhanced_sommerfeld_coefficient_mJ_per_K2_per_mol_of_atoms": 0.5, "density_g_per_cm3": 11.78, "volume_Å3_per_atom": 12.22, "magnetic_order": "none", "formation_energy_with_spin_orbit_eV_per_atom": -1.005, "band_gap_with_spin_orbit_eV": 0.0, "states_at_fermi_level_with_spin_orbit_per_eV_per_atom": 0.22, "dimensions_of_bonding": 3, "is_polar": false, "nearest_neighbours_Å": {"Nb–C": 2.27, "Hf–C": 2.3}, "neighbours": {"Hf1": "6 C (3 at 2.31 and 3 at 2.32 Å) and 12 Hf (6 at 3.26, 3 at 3.27 and 3 at 3.28 Å) [HfC₆ octahedron]", "Hf2": "6 C (3 at 2.30 and 3 at 2.32 Å), 3 Nb at 3.23 Å and 9 Hf (6 at 3.26 and 3 at 3.27 Å) [HfC₆ octahedron]", "Nb": "6 C at 2.27 Å, 6 Hf at 3.23 Å and 6 Nb at 3.26 Å [NbC₆ octahedron]", "C1": "6 Hf at 2.31 Å", "C2": "6 Hf (3 at 2.30 and 3 at 2.32 Å)", "C3": "3 Nb at 2.27 Å and 3 Hf at 2.32 Å"}, "lowest_mixture_of_other_formulas": [{"formula": "Hf5NbC6", "space_group": "C2/m", "share_of_atoms": 0.9, "formation_energy_eV_per_atom": -1.027, "structure_is_from": "Alexandria"}, {"formula": "HfNbC2", "space_group": "R-3m", "share_of_atoms": 0.1, "formation_energy_eV_per_atom": -0.88, "structure_is_from": "the Materials Project"}], "energy_above_that_mixture_meV_per_atom": 7}, "notes_on_the_results": {"notes": ["Through its 6 C, Hf1 shares edges with 12 Hf, and corners with 6 Hf (Hf–C–Hf 180°). Through its 6 C, Hf2 shares edges with 9 Hf and 3 Nb, and corners with 3 Hf (Hf–C–Hf 180°) and 3 Nb. Through its 6 C, Nb shares edges with 6 Hf and 6 Nb, and corners with 6 Hf.", "Another structure of this formula, one from Alexandria in space group I4/m, lies 5 meV per atom below the crystal. That structure has a formation energy of −1.010 eV per atom and 12.2 Å³ per atom, and is listed with 10 atoms in its primitive cell. On its own mesh of k-points, that structure's gap is zero in r²SCAN.", "No lower state came from starting with parallel or opposed spins."]}, "run_times": {"relaxation_and_ground_state": ["The learned potential PET-MAD, first guess at the structure, which DFT may not use (10 atoms): 16 s on 4 vCPUs (Intel Xeon).", "r²SCAN single point, 12 runs: from 6 s (10 atoms, 392 k-points, light settings) to 1.9 min (20 atoms, 200 k-points, spin-polarised, light settings) on 4 vCPUs, summing to 4.7 min.", "r²SCAN relaxation (10 atoms, 361 k-points, 4 steps): 12 s on 4 vCPUs (Intel Xeon 6975P-C).", "r²SCAN single point with band energies (10 atoms, 361 k-points, bands at 165 k-points): 12 s on 4 vCPUs (AMD EPYC 9R45).", "r²SCAN single point with density of states (10 atoms, 196 k-points, 1,568-point k-mesh for the density of states): 9 s on 4 vCPUs (AMD EPYC 9R45).", "r²SCAN+SOC single point with density of states (10 atoms, 196 k-points, 1,568-point k-mesh for the density of states): 61 s on 4 vCPUs (Intel Xeon Platinum 8488C).", "Together these used 26 vCPU-minutes."]}}